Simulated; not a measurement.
{"formula": "Mg2ZnMnO4", "space_group": "I-42m", "property": "electric field gradients and quadrupole couplings", "method": {"name": "r²SCAN+U (U = 1.7 eV on Mn)", "program": "dft", "known_error": "In our tests on 74 crystals, none a known magnet or with a U, 83 quadrupole couplings lay typically 10% from the measured ones, but small ones can be far off, and in four salts with nearly degenerate d orbitals Fe's Mössbauer splittings were mostly 1.6 to 3 times too large."}, "notes": ["The gradients are for atoms at rest. Vzz is the tensor's principal value of largest size. A coupling is the size of eQVzz/h, for the isotope's tabulated quadrupole moment Q (Stone, IAEA, INDC(NDS)-0833, 2021).", "The gradients are those of the magnetic state, whose order, uneven filling of the orbitals or slight distortion can give a site a gradient or an asymmetry that the structure's symmetry forbids. Where it makes a site's atoms differ, the largest is given. An NQR line leaves out the hyperfine field of that order, which would split it.", "The remaining notes are on the crystal's structure and ground state.", "In our tests on oxides of divalent Mn or Ni, the gap in r²SCAN with a U was mostly too narrow, by up to 1.8 eV.", "r²SCAN+U can choose the wrong magnetic order, or give one to a crystal that really has none."], "values": {"sites": {"Mg": {"Vzz_1e21_V_per_m2": 0.33, "asymmetry": 0.01, "isotope": "25Mg", "quadrupole_coupling_size_MHz": 1.59, "highest_NQR_line_MHz": 0.478}, "Zn": {"Vzz_1e21_V_per_m2": -1.21, "asymmetry": 0.0, "isotope": "67Zn", "quadrupole_coupling_size_MHz": 3.56, "highest_NQR_line_MHz": 1.07}, "Mn": {"Vzz_1e21_V_per_m2": 0.009, "asymmetry": 0.34, "Vzz_axis": "along c", "isotope": "55Mn", "quadrupole_coupling_size_MHz": 0.075, "highest_NQR_line_MHz": 0.022}, "O": {"Vzz_1e21_V_per_m2": 2.88, "asymmetry": 0.65, "isotope": "17O", "quadrupole_coupling_size_MHz": 1.78, "highest_NQR_line_MHz": 0.5}}}, "structure": {"cell": {"a": 4.617, "c": 9.164}, "sites": [["Mg", "4d", 0, 0.5, 0.25], ["Zn", "2a", 0, 0, 0], ["Mn", "2b", 0, 0, 0.5], ["O", "8i", 0.2429, 0.2429, 0.1294]], "relaxed_in": "r²SCAN+U (U = 1.7 eV on Mn)", "starting_structure": "a calculated one from the Alexandria database"}, "ground_state": {"method": "r²SCAN+U", "program": "dft", "energy_above_hull_meV_per_atom": 82, "magnetic_order": "antiferromagnetic"}, "notes_on_the_results": {"notes": ["By Löwdin's projections, Mn's d orbitals hold 5.27 electrons, and dxy + dx²−y² − (dxz + dyz)/2 − dz² is 0.00, with z along the axis of Vzz. These counts move charge from anions to cations, so they compare only between sites with like neighbours, and to about 0.03 electron. A positive imbalance makes Vzz more positive, but uneven p orbitals, which aren't counted, often outweigh it."]}, "run_times": {"this_property": ["r²SCAN+U single point with electric field gradients (16 atoms, 216 k-points, spin-polarised): 47 s on 16 vCPUs (AMD EPYC).", "r²SCAN+U single point (16 atoms, 216 k-points, spin-polarised): 35 s on 16 vCPUs (AMD EPYC).", "Together these used 22 vCPU-minutes."]}}